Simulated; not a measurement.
{"formula": "PdAg", "space_group": "I4_1/amd", "property": "electric field gradients and quadrupole couplings", "method": {"name": "r²SCAN", "program": "our DFT code", "known_error": "In our tests on 74 crystals, 83 quadrupole couplings of various elements lay typically 10% from the measured ones, and within 25% four times in five, though small ones can be far off."}, "notes": ["The gradients are for atoms at rest. Vzz is the tensor's principal value of largest size. A coupling is the size of eQVzz/h, for the isotope's tabulated quadrupole moment Q (Stone, IAEA, INDC(NDS)-0833, 2021).", "The gradient at Pd is what is left of large parts that cancel. In our repeats of gradients over 0.3 × 10²¹ V/m² that passed our other checks, our DFT code's and VASP's sizes differed by over a quarter at 3 of 36 sites of Pd and 12 of 55 of Pt."], "caution": "Some of these results are doubtful; see the notes after them.", "structure": {"origin_choice": 2, "cell": {"a": 4.005, "c": 7.981}, "sites": [["Pd", "4a", 0, 0.75, 0.125], ["Ag", "4b", 0, 0.25, 0.375]], "relaxed_in": "r²SCAN", "starting_structure": "a calculated one from the Alexandria database"}, "values": {"sites": {"Pd": {"Vzz_1e21_V_per_m2": -1.16, "asymmetry": 0.0, "Vzz_axis": "along c", "isotope": "105Pd", "quadrupole_coupling_size_MHz": 18.6, "highest_NQR_line_MHz": 5.57}, "Ag": {"Vzz_1e21_V_per_m2": 1.17, "asymmetry": 0.0}}}, "ground_state": {"method": "r²SCAN", "program": "our DFT code", "energy_above_hull_meV_per_atom": 0, "magnetic_order": "none"}, "notes_on_the_results": {"notes": ["By Löwdin's projections, Pd's d orbitals hold 9.51 electrons, and dxy + dx²−y² − (dxz + dyz)/2 − dz² is 0.00, with z along the axis of Vzz. These counts move charge from anions to cations, so they compare only between sites with like neighbours, and to about 0.03 electron. A positive imbalance makes Vzz more positive, but uneven p orbitals, which aren't counted, often outweigh it.", "At Ag, a coarser mesh of k-points may change the gradient by up to a quarter, or by 0.04 × 10²¹ V/m² where it is small."]}, "run_times": {"this_property": ["Our DFT code, r²SCAN single point with electric field gradients (4 atoms, 16,000 k-points): 19 s on 16 vCPUs (Intel Xeon).", "Our DFT code, r²SCAN single point with electric field gradients (4 atoms, 6,400 k-points): 24 s on 4 vCPUs (Intel Xeon).", "Our DFT code, r²SCAN single point (4 atoms, 3,456 k-points): 35 s on 4 vCPUs (Intel Xeon).", "Together these used 9.0 vCPU-minutes."]}}